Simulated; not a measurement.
{"material": "Im-3m Cr(110) on Pm-3m RbGeI₃(110)", "family": "metals on semiconductors and insulators", "design": {"substrate": "RbGeI3", "film": "Cr", "fit": 1}, "method": "One abrupt interface between two stoichiometric slabs in vacuum, at 0 K, with the film strained to the substrate. Indices are on the axes of each space group's standard setting. Each crystal was relaxed beforehand in r²SCAN+rVV10 in VASP. The learned potential PET-MAD ranked its faces and endings, and with D3 chose the arrangement, and but for magnetic metals and some other magnets set the film's thinning and inner displacements and each slab's far face, which DFT holds as they are. r²SCAN+rVV10 in our DFT code (PAW, 480 eV, dipole correction) relaxed up to 6 Å on each side of the interface, and the same atoms of each slab alone, for up to three pairs of endings. The values are those of the pair with the highest work of separation less the cost of its two cuts, which is the potential's less what the bare slabs gain in DFT. Band edges are those of the unstrained bulk crystals in HSE06, plus any spin–orbit shift from r²SCAN in VASP, lined up by the atoms' potentials in each slab's middle, and followed to the interface along any field there.", "check_against_measurements": {"summary": "The barriers were compared with published measurements on 249 pairs, whatever face was measured and with a pair's two barriers related by its measured gap, and were 0.45 eV off for electrons and 0.53 for holes (root mean square), with the largest misses on wide gaps. Their differences between two substrates under one metal beat predicting none, though for electrons only narrowly without the gaps of over 5 eV, but those between two metals on one substrate didn't: they were 0.44 eV off against 0.38, though 70% of those measured at 0.2 eV or more had the right sign. The works were compared with those of 62 pairs, mostly from liquid drops on ceramics or glass and then raised by 28% (the median by which the solid metals' calculated surface energies exceed their liquids' measured surface tensions), and were 0.76 J/m² too high on average, most of all on nitrides, SiC and diamond, and their differences were worse than predicting none (1.04 against 0.54 J/m²). The dipole is unchecked. Where two metals' barriers were calculated to differ by 0.65 eV or more, the measured difference was typically a third of that, so a ranking of metals is the calculation's, and may not hold in real contacts. The 25 electron barriers that were calculated at 0.6 eV or less, with 1.5 eV or more for holes, were 0.5 eV too low on average. About a fifth of the library was added after this comparison: most of its magnets, ordered alloys and semimetals, every crystal of over 24 atoms, and those with Pr, Nd or a noble gas. Eleven electron barriers with those metals, seven of them Cr's, were then 0.77 eV off, or 0.43 without Cr on BN, which was 2.2 eV too low. Three more were stopped unfinished.", "properties": {"electron barrier": {"bar": "missed, with an error in a change of substrate of 0.63 eV, against a bar of 0.40 and 1.31 for predicting no change", "least_change_taken_as_resolved": "0.65 eV"}, "hole barrier": {"bar": "missed, with an error in a change of substrate of 0.80 eV, against a bar of 0.40 and 1.71 for predicting no change", "least_change_taken_as_resolved": "0.8 eV"}}, "failed": {"a barrier's change between two metals on one substrate": "an error of 0.44 eV, against a bar of 0.40 and 0.38 for predicting no change", "work of separation": "an error in a change of 1.04 J/m², against a bar of 0.45 and 0.54 for predicting no change"}}, "warnings": ["r²SCAN makes chromium's moments several times too large, and its real order is a spin-density wave, so these values needn't be real chromium's.", "Chromium's calculated lattice constant is 2.3% over the measured one, so the strains aren't real chromium's.", "Nothing tests whether the two crystals would react, or whether this interface could be grown. Other faces, endings or oxygen contents can give very different values."], "caution": "Some of these results are doubtful; see the notes after them.", "substrate": {"formula": "RbGeI3", "space_group": "Pm-3m", "lattice_lengths_A": [5.826, 5.826, 5.826], "face": "(110)", "cells_in_the_ending": 1, "outer_planes_before_relaxing": "I, RbGeI at 2.1 Å", "hse06_gap_eV": 0.36, "r2scan_rvv10_gap_without_spin_orbit_coupling_eV": 0.33, "spin_orbit_coupling_included": true, "bare_ionisation_energy_eV": 4.83, "bare_electron_affinity_eV": 4.47}, "film": {"formula": "Cr", "space_group": "Im-3m", "lattice_lengths_A": [2.951, 2.951, 2.951], "face": "(110)", "cells_in_the_ending": 1, "outer_planes_before_relaxing": "Cr₂, Cr₂ at 2.1 Å", "note": "The lattice lengths are the unstrained crystal's, and the bare levels the strained film's.", "bare_work_function_eV": 4.89}, "fit": "4 cells of Cr(110) on 1 of RbGeI₃(110), with [001] along [001], in 48.0 Å² and 78 atoms; the film is strained by −1.3% and −1.3% in the plane and +1.4% along its normal", "values": {"electron_barrier_eV": 0.82, "hole_barrier_eV": -0.46, "work_of_separation_J_per_m2": 1.57, "shortest_distance_across_A": 2.59, "interface_dipole_eV": -0.4}, "standard_errors": {"electron_barrier_eV": 0.46, "hole_barrier_eV": 0.46, "interface_dipole_eV": 0.46}, "definitions": {"electron_barrier_eV": "The substrate's conduction edge less the Fermi level.", "hole_barrier_eV": "The Fermi level less the substrate's valence edge.", "work_of_separation_J_per_m2": "The energy to part the interface into two relaxed slabs, with the film still strained.", "shortest_distance_across_A": "The shortest distance between an atom of the substrate and one of the film.", "interface_dipole_eV": "How far joining raises the film's levels against the substrate's, from where a common vacuum level puts them.", "standard_errors": "Rough allowances for tied endings, a field in a slab, charge in r²SCAN's bands or a semimetal's gap on the k-mesh. They aren't statistical, and leave out the method's own error."}, "search": ["the learned potential PET-MAD, with D3's dispersion, relaxed 32 placings, and has a work of separation of 1.81 J/m² for this one", "RbGeI₃ ends, before relaxing and in one cell of its face, in I, RbGeI at 2.1 Å", "Cr ends, before relaxing and in one cell of its face, in Cr₂, Cr₂ at 2.1 Å", "the potential has no spin, and was given V in place of Cr", "in the search, magnetic Cr kept its bulk's structure throughout"], "other_endings": [], "bonding": "shortest distance across 2.59 Å (Cr–Ge, the film's atom first); contacts within 1.17 times their covalent radii and 0.7 Å of both atoms' shortest: Cr–Ge 6.2 per nm² at 2.59–2.60 Å, Cr–I 14.6 per nm² at 2.68–3.08 Å", "magnetism": ["bulk Cr is antiferromagnetic, with 2.7 µB on Cr, which came lowest from 3 collinear starts in VASP's r²SCAN before it was relaxed, by 293 meV for each magnetic atom; longer and non-collinear orders weren't tried, and the real crystal's may differ", "in our DFT code's spheres, which differ from VASP's, its magnetic atoms nearest the interface have 2.6 to 2.9 µB on Cr, against 2.9 µB on Cr at the bare face; inside the slab they have 2.4 µB on Cr", "Cr's cells are counted as magnetic ones, and its slab's moments needn't cancel", "with spins started as in the bulk, the joined cell has 0.2 µB, and its parts 0.0"], "moments_of_the_structures_atoms_bohr_magnetons": [0.0, 0.0, 0.0, 0.0, 0.0, 0.0, -0.0, 0.0, 0.0, 0.0, 0.0, -0.0, 0.0, 0.0, 0.0, 0.0, -0.0, 0.0, 0.0, -0.0, 0.0, -0.0, 0.0, 0.0, -0.01, 0.0, 0.0, -0.0, 0.01, 0.01, 2.94, -2.94, 2.47, -2.47, 2.42, -2.42, 2.4, -2.4, 2.4, -2.4, 2.89, -2.57, 2.94, -2.93, 2.47, -2.47, 2.42, -2.42, 2.41, -2.38, 2.31, -2.41, 2.72, -2.74, 2.94, -2.94, 2.47, -2.47, 2.42, -2.42, 2.38, -2.4, 2.29, -2.4, 2.58, -2.57, 2.94, -2.93, 2.47, -2.47, 2.41, -2.42, 2.38, -2.38, 2.34, -2.41, 2.74, -2.74], "structure": {"cell_A": [[5.826, 0.0, 0.0], [0.0, 8.239, 0.0], [0.0, 0.0, 50.4]], "symbols": "I Rb Ge I I I Rb Ge I I I Rb Ge I I I Rb Ge I I I Rb Ge I I I Rb Ge I I Cr Cr Cr Cr Cr Cr Cr Cr Cr Cr Cr Cr Cr Cr Cr Cr Cr Cr Cr Cr Cr Cr Cr Cr Cr Cr Cr Cr Cr Cr Cr Cr Cr Cr Cr Cr Cr Cr Cr Cr Cr Cr Cr Cr Cr Cr Cr Cr", "substrate_atoms": 30, "positions_from_the_learned_potential_A": [[2.94, 2.89, 7.01], [0.01, 4.06, 9.09], [2.96, 0.57, 8.42], [5.8, 0.08, 8.46], [2.91, 5.96, 10.57], [2.92, 1.71, 10.95], [0.0, 0.0, 12.8], [2.91, 4.12, 12.8], [0.0, 4.12, 12.8], [2.91, 2.06, 14.86], [2.91, 6.18, 14.86], [0.0, 4.12, 16.92], [2.91, 0.0, 16.92], [0.0, 0.0, 16.92], [2.91, 6.18, 18.98], [2.91, 2.06, 18.98], [0.0, 0.0, 21.03], [2.91, 4.12, 21.03], [0.0, 4.12, 21.03], [2.91, 2.06, 23.09], [2.91, 6.18, 23.09], [0.0, 4.12, 25.15], [2.91, 0.0, 25.15], [0.0, 0.0, 25.15], [2.92, 6.15, 27.27], [2.92, 2.12, 27.27], [0.03, 8.07, 28.56], [2.94, 4.37, 30.71], [0.03, 3.34, 30.54], [2.94, 0.15, 30.59], [0.03, 3.86, 43.39], [1.49, 5.92, 43.39], [0.03, 5.92, 41.28], [1.49, 3.86, 41.28], [0.03, 3.86, 39.16], [1.49, 5.92, 39.16], [0.03, 5.92, 37.04], [1.49, 3.86, 37.04], [0.03, 3.86, 34.93], [1.49, 5.92, 34.93], [0.03, 5.92, 32.81], [1.49, 3.86, 32.81], [0.03, 7.98, 43.39], [1.49, 1.8, 43.39], [0.03, 1.8, 41.28], [1.49, 7.98, 41.28], [0.03, 7.98, 39.16], [1.49, 1.8, 39.16], [0.03, 1.8, 37.04], [1.49, 7.98, 37.04], [0.03, 7.98, 34.93], [1.49, 1.8, 34.93], [0.03, 1.8, 32.81], [1.49, 7.98, 32.81], [2.94, 3.86, 43.39], [4.4, 5.92, 43.39], [2.94, 5.92, 41.28], [4.4, 3.86, 41.28], [2.94, 3.86, 39.16], [4.4, 5.92, 39.16], [2.94, 5.92, 37.04], [4.4, 3.86, 37.04], [2.94, 3.86, 34.93], [4.4, 5.92, 34.93], [2.94, 5.92, 32.81], [4.4, 3.86, 32.81], [2.94, 7.98, 43.39], [4.4, 1.8, 43.39], [2.94, 1.8, 41.28], [4.4, 7.98, 41.28], [2.94, 7.98, 39.16], [4.4, 1.8, 39.16], [2.94, 1.8, 37.04], [4.4, 7.98, 37.04], [2.94, 7.98, 34.93], [4.4, 1.8, 34.93], [2.94, 1.8, 32.81], [4.4, 7.98, 32.81]], "relaxed_positions_A": [[2.94, 2.89, 7.01], [0.01, 4.06, 9.09], [2.96, 0.57, 8.42], [5.8, 0.08, 8.46], [2.91, 5.96, 10.57], [2.92, 1.71, 10.95], [0.0, 0.0, 12.8], [2.91, 4.12, 12.8], [0.0, 4.12, 12.8], [2.91, 2.06, 14.86], [2.91, 6.18, 14.86], [0.0, 4.12, 16.92], [2.91, 0.0, 16.92], [0.0, 0.0, 16.92], [2.91, 6.18, 18.98], [2.91, 2.06, 18.98], [0.0, 0.0, 21.03], [2.91, 4.12, 21.03], [0.0, 4.12, 21.03], [2.91, 2.06, 23.09], [2.91, 6.18, 23.09], [0.0, 4.12, 25.15], [2.91, 0.0, 25.15], [0.0, 0.0, 25.15], [2.92, 6.1, 27.28], [2.92, 2.05, 27.33], [0.02, 8.04, 28.55], [2.94, 4.33, 30.72], [0.03, 3.13, 30.56], [2.94, -0.03, 30.68], [0.03, 3.88, 43.35], [1.49, 5.94, 43.35], [0.03, 5.94, 41.23], [1.49, 3.88, 41.23], [0.03, 3.88, 39.12], [1.49, 5.94, 39.12], [0.03, 5.94, 37.02], [1.49, 3.88, 37.02], [0.03, 3.88, 34.93], [1.49, 5.93, 34.92], [0.03, 5.95, 32.87], [1.48, 3.9, 32.81], [0.03, 8.0, 43.35], [1.49, 1.82, 43.35], [0.03, 1.82, 41.23], [1.49, 8.0, 41.23], [0.03, 8.0, 39.12], [1.49, 1.82, 39.12], [0.03, 1.83, 37.03], [1.49, 8.0, 37.02], [0.03, 8.01, 34.96], [1.49, 1.84, 34.92], [0.03, 1.77, 32.88], [1.48, 8.0, 32.92], [2.94, 3.88, 43.35], [4.4, 5.94, 43.35], [2.94, 5.94, 41.23], [4.4, 3.88, 41.23], [2.94, 3.88, 39.12], [4.4, 5.94, 39.12], [2.94, 5.94, 37.02], [4.4, 3.88, 37.02], [2.94, 3.89, 34.9], [4.4, 5.93, 34.92], [2.94, 5.93, 32.76], [4.41, 3.9, 32.81], [2.94, 8.0, 43.35], [4.4, 1.82, 43.35], [2.94, 1.82, 41.23], [4.4, 8.0, 41.23], [2.94, 8.0, 39.12], [4.4, 1.82, 39.12], [2.94, 1.83, 37.02], [4.4, 8.0, 37.02], [2.94, 8.0, 34.94], [4.4, 1.84, 34.92], [2.94, 1.85, 32.79], [4.41, 8.0, 32.92]], "largest_force_eV_per_A": 0.063}, "notes_on_the_results": {"known_limit": "An outer plane is only partly filled on RbGeI₃(110) (which keeps I of a plane of I₂). Such a face's bare levels may be far from a real surface's, and so may the line-up where the crystals hardly bond. The crystals have begun to react or mix, which the values include, where atoms have lost at least half of their shortest bonds to their own crystal and are bonded to the other: 1 Ge of RbGeI₃ (from I to Cr) and 1 I of RbGeI₃ (from Ge to Cr). Against measurements of liquid metals on crystals with a gap, this method's works of separation did worse than predicting no change. They are those of ideal, clean faces, and can be many times the measured ones, above all on diamond, SiC and nitrides.", "warnings": ["The Fermi level has reached r²SCAN's own valence band, whose carriers hold it back, so the barriers are less sure. The edges are read just behind the relaxed atoms.", "A negative barrier's size isn't reliable, since the edges were corrected after the charge had settled, and the k-mesh misses the band's extremum. It means that there is little or no barrier, and that the other is about the gap.", "The joined cell has rearranged, moving an atom of I in RbGeI₃ by 2.1 Å, and another search could end elsewhere.", "In the joined cell, through much of the slab of RbGeI₃, some distances between neighbours have changed by about 0.4 Å beyond any strain, so it may no longer have the structure that is named."]}, "run_times": ["structure search with the learned potential PET-MAD and D3 (78 atoms): 119 s on 16 vCPUs (AMD EPYC).", "r²SCAN+rVV10 potentials and edges of a bulk crystal in our DFT code (5 atoms): 12 s on 16 vCPUs (Intel Xeon).", "HSE06 band edges of a bulk crystal in our DFT code (5 atoms): 18 s on 16 vCPUs (AMD EPYC).", "r²SCAN+rVV10 relaxation of a slab in our DFT code, 3 runs (30 to 78 atoms): 47 to 1,151 s each on 16 vCPUs (AMD EPYC, Intel Xeon).", "r²SCAN+rVV10 single point of a slab in our DFT code (78 atoms): 292 s on 60 vCPUs (Intel Xeon).", "r²SCAN+rVV10 single point of a slab in our DFT code, 2 runs (30 to 48 atoms): 55 to 90 s each on 16 vCPUs (AMD EPYC, Intel Xeon)."]}